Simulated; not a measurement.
{"formula": "NaCu(SO4)F", "space_group": "C2/c", "property": "surface energy and band edges", "of": {"face": "(1 3 0)", "termination": "O, with O (out of NaO) at 0.77 Å, S at 1.16 Å, O (out of OF) at 1.66 Å, O at 2.26 Å, O at 2.60 Å, F (out of OF) at 2.78 Å, NaO at 3.37 Å, 2 Cu at 3.50 Å, Na (out of NaO) at 3.64 Å, S at 3.75 Å, OF at 4.24 Å and O at 4.75 Å beneath it as cut"}, "method": {"name": "r²SCAN on a slab", "program": "dft"}, "notes": ["The cut isn't flat, but goes round some atoms.", "The cut breaks 25.1 Na–O (2.43 to 2.88 Å), 8.4 Cu–O (2.41 Å) and 2.8 Na–F (2.20 Å) bonds per nm², for the two new faces together.", "The slab is bare and stoichiometric. A learned potential (PET-OMat) chose its cut and starting positions, from which r²SCAN relaxed it, with its middle held.", "The remaining notes are on the crystal's structure and ground state.", "r²SCAN can choose the wrong magnetic order, or give one to a crystal that really has none."], "caution": "Some of these results are doubtful; see the notes after them.", "structure": {"cell": {"a": 6.784, "b": 8.517, "c": 6.839, "beta": 109.41}, "sites": [["Na", "4e", 0, 0.3508, 0.25], ["Cu", "4a", 0, 0, 0], ["S", "4e", 0, 0.6985, 0.25], ["O", "8f", 0.1148, 0.1982, 0.6453], ["O", "8f", 0.1488, 0.4006, 0.9059], ["F", "4e", 0, 0.0926, 0.25]], "relaxed_in": "r²SCAN", "starting_structure": "a calculated one from the Materials Project", "slab": {"atoms": 112, "thickness_A": 18.2, "surface_cell": {"a": 6.84, "b": 11.03, "gamma": 72.2}}}, "values": {"surface_energy_J_per_m2": null, "ionisation_energy_eV": null, "electron_affinity_eV": null}, "ground_state": {"method": "r²SCAN", "program": "dft", "energy_above_hull_meV_per_atom": 0, "magnetic_order": "antiferromagnetic"}, "notes_on_the_results": {"notes": ["More than 3.5 Å below the face, neighbouring atoms move 0.5 Å against each other as the slab relaxes, so it may no longer be a piece of this crystal. So its figures are unreliable, and none is given as a value.", "The remaining notes are on the crystal's structure and ground state.", "Without a U, the gap in r²SCAN of a compound with moments on an open d shell can be several times too narrow."], "on_the_method": {"known_error": "None applies, since it gives no value."}}, "run_times": {"this_property": ["The learned potential PET-OMat, first guess at the structure, which DFT may not use (16 atoms): 10 s on 4 vCPUs (AMD EPYC).", "The learned potential PET-OMat, screening and relaxations of candidate slabs, 4 runs: from 2.7 min (at most 96 atoms, 1 face) to 14 min (at most 96 atoms, 13 faces) on 16 vCPUs (AMD EPYC), summing to 26 min.", "r²SCAN relaxation in a fixed cell, 6 runs (spin-polarised, cell with vacuum): from 49 s (64 atoms, 6 k-points, 5 steps) to 2.8 min (80 atoms, 6 k-points, 10 steps) on 16 vCPUs (AMD EPYC), summing to 9.7 min.", "r²SCAN single point, 11 runs (spin-polarised): from 8 s (16 atoms, 60 k-points) to 78 s (112 atoms, 6 k-points, cell with vacuum) on 16 vCPUs (AMD EPYC), summing to 6.6 min.", "r²SCAN single point with band energies, 3 runs (spin-polarised, cell with vacuum): from 88 s (64 atoms, 12 k-points, bands at 29 k-points) to 2.8 min (112 atoms, 6 k-points, bands at 17 k-points) on 16 vCPUs (AMD EPYC), summing to 6.9 min.", "r²SCAN single point with band energies (16 atoms, 45 k-points, bands at 1 k-point, spin-polarised): 12 s on 4 vCPUs (AMD EPYC).", "HSE06 single point with band energies (16 atoms, 45 k-points, bands at 4 k-points, spin-polarised): 52 s on 16 vCPUs (AMD EPYC).", "HSE06 single point, 2 runs (spin-polarised, cell with vacuum): 2.3 min (48 atoms, 6 k-points) and 2.6 min (64 atoms, 4 k-points) on 16 vCPUs (AMD EPYC).", "Together these used 15 vCPU-hours.", "These runs were for 3 cuts of its faces together."]}}